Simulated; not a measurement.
{"step": "chain-C6* → CCCC* + C2*", "abbreviations": {"chain-C6": "a chain of bare carbon atoms, C6"}, "face": "δ-Ni₂Si(100)", "about": "Part of a survey of atoms and small clusters of C, B, Si and P, some with N or O, which a precursor or co-reactant might leave in the thermal atomic layer deposition of Ni2Si on itself. The slab was cut from the crystal at rev-vdW-DF2's lattice (a = 5.016, b = 3.715, c = 7.040 Å), and is 6.9 Å thick, with its lowest 44% of atoms held and Ni outermost. In rev-vdW-DF2 it had the lowest surface energy, by only 1 to 3%, of 57 endings of 9 low-index faces that aren't polar, each in its smallest cell, at chemical potentials midway between those of the film's equilibria with its two neighbouring solids. In rev-vdW-DF2's tests of this slab with Cl, CO and an adatom, a finer k-mesh than the energies' moved an energy of adsorption by up to 0.007 eV (0.5%), a wider cell (where the site was the same) by 0.009 eV (0.7%), and more held layers by 0.07 eV (5.0%), where the percentages are of those energies' mean size. The film is taken to be this form of the crystal, though it may grow in another, or be amorphous.", "method": "Plane-wave PAW DFT in our DFT code. rev-vdW-DF2 made the structures and vibrations, from starts that learned potentials proposed, and r²SCAN+rVV10, optB88-vdW and RPBE are single points on those structures. optB88-vdW is close kin to rev-vdW-DF2, so their agreement shows little, and RPBE has no dispersion, so it binds large fragments too weakly. A star marks what is adsorbed. Each fragment is alone in its cell on a clean face, where a film that grows is crowded and rough. Energies are electronic, with no zero-point energy unless they say so. The slab is Ni48Si24, with its lowest 32 atoms held, in a cell of 1.05 nm² by 22.5 Å, with a dipole correction. Its k-mesh is 2×2 shifted for structures and 3×3 for energies, which are extrapolated from a Gaussian smearing of 0.2 eV. Each energy had a search for lower electronic states. rev-vdW-DF2's also tested for a magnet, and the other methods have spin only where it found one. Wavenumbers are with the slab held still, so by the reduced mass the stretch of a bond to one of its atoms is too low, by up to about half where that atom is much the lighter. Reactants and products are each at their lowest found, and apart, from runs that aren't among those timed here. Atoms count as bonded within 1.22 times the sum of their covalent radii plus 0.1 Å, and hollows of different stacking aren't told apart.", "search": "The learned potential PET-MAD began 18 scans and 40 guesses with the bonds half made, and refined the lowest, which it also tried at 24 other places. Another learned potential climbed from 32 copies of the lowest tops. DFT tried 3 of the lowest paths, and a lower one may exist. Moves between sites and conformers are taken to be faster than the step. One calculator jumped between all these structures, which is the likely cause of any warning on its trajectory's energy.", "known_errors": ["Against 15 barriers of small molecules on Ru, Rh, Ir and NiAl, derived from measurements (three are those of functionals that match molecular beams, one of them RPBE), the mean absolute error was 0.41 eV (46% of the mean size) in rev-vdW-DF2, 0.50 (55%) in r²SCAN+rVV10, 0.35 (39%) in optB88-vdW and 0.16 (18%) in RPBE. On average rev-vdW-DF2 put the 7 from the gas 0.56 eV (77%) too low, the 5 splittings on the surface 0.29 eV (31%) too low and the 3 recombinations 0.28 eV (22%) too high. In rev-vdW-DF2, 29 differences between them of over 0.2 eV (0.87 on average) were 58% off, and 86% had the right sign. So rev-vdW-DF2 missed our pass mark (0.2 eV and 25%, with differences under 50% off and 85% right in sign). RPBE met it. Trends between faces are barely tested. No measured case had a halogen, a precursor or a large ligand, or was on Mo or a silicide.", "No measured case had B, Si, P, a bare cluster or a C–C scission, and the error in an energy of formation grows with each atom.", "A random 162 steps were searched again on PET-MAD alone, about three times as hard and from another seed. In rev-vdW-DF2 its top was over 0.1 eV lower (about 14% of a typical barrier) in 24, and that much higher in 11. Only 10 of the lower ones were converged saddles that lead to the products, and those were at most 0.5 eV lower.", "As a test of the program alone, VASP made r²SCAN+rVV10 single points on the same structures for 1099 steps of smaller fragments without spin. Its barriers differed from our DFT code's by a mean 0.004 eV (0.6% of their mean size), and by at most 0.03."], "outcome": "The top is a saddle that was converged on DFT's forces, with a negative curvature along its mode. DFT relaxations from its two sides gave the structures before and after it. Those could stop at 0.05 eV/Å, so either may be a shelf and no true minimum.", "top_above_the_reactants_eV": {"rev-vdW-DF2": 1.44, "r²SCAN+rVV10": 1.29, "optB88-vdW": 1.6, "RPBE": 1.91, "range": "0.62 eV, 40% of their mean size (0.31 eV without RPBE)"}, "reaction_energy_eV": {"rev-vdW-DF2": 0.45, "r²SCAN+rVV10": 0.25, "optB88-vdW": 0.59, "RPBE": 0.5, "range": "0.34 eV, 76% of their mean size (0.34 eV without RPBE)", "signs": "agree"}, "rates": {"about": "By transition-state theory, at kT/h over the highest in free energy of the top and the two sides, with no tunnelling, diffusion or count of equivalent paths. Where two fragments meet, a constant is per site, and is to be multiplied by both coverages. The adsorbate's atoms vibrate harmonically on a rigid slab, with imaginary modes and those under 50 cm⁻¹ raised to that, which understates the entropy of what is loosely bound.", "°C": [200, 300, 400], "forward": {"rev-vdW-DF2_zero_point_change_to_the_top_eV": -0.04, "rev-vdW-DF2_prefactor_over_the_top_at_300_°C_per_s": "1.0e+12", "log10_rate_constant_per_s": {"rev-vdW-DF2": [-2.9, -0.3, 1.5], "r²SCAN+rVV10": [-1.3, 1.1, 2.7], "optB88-vdW": [-4.5, -1.7, 0.4], "RPBE": [-7.8, -4.4, -1.9], "range": [6.5, 5.5, 4.6], "range_without_RPBE": [3.2, 2.8, 2.3]}}, "backward": {"rev-vdW-DF2_zero_point_change_to_the_top_eV": -0.01, "rev-vdW-DF2_prefactor_over_the_top_at_300_°C_per_s": "1.6e+12", "log10_rate_constant_per_s": {"rev-vdW-DF2": [1.7, 3.5, 4.8], "r²SCAN+rVV10": [1.2, 3.1, 4.5], "optB88-vdW": [1.5, 3.4, 4.7], "RPBE": [-2.8, -0.2, 1.7], "range": [4.5, 3.7, 3.1], "range_without_RPBE": [0.5, 0.4, 0.3]}}}, "in_rev-vdW-DF2": {"apart": {"chain-C6*": "C to 3 Ni and 1 Si; C to 1 Ni (×2); C to 2 Ni", "C2*": "C to 2 Ni and 1 Si (×2)", "CCCC*": "C to 2 Ni; C to 1 Ni; C to 1 Si; C to 1 Ni and 1 Si"}, "along_the_path": {"before": {"eV_against_the_top_on_the_structures_mesh": -0.62, "parting_C2–C3_Å": 1.47, "bonded": "C to 3 Ni and 1 Si; C to 1 Si; C to 2 Ni and 1 Si; C to 1 Ni (×2); C to 2 Ni"}, "top": {"eV_against_the_top_on_the_structures_mesh": 0.0, "parting_C2–C3_Å": 2.06, "bonded": "C to 3 Ni and 1 Si; C to 2 Ni and 1 Si (×2); C to 1 Ni (×2); C to 2 Ni"}, "after": {"eV_against_the_top_on_the_structures_mesh": -0.29, "parting_C2–C3_Å": 2.89, "bonded": "C to 3 Ni and 1 Si; C to 2 Ni and 1 Si; C to 1 Ni and 1 Si; C to 1 Ni (×2); C to 2 Ni"}}, "at_the_top": {"bonds_to_the_slab_Å": {"C1–Si(s)": [1.89], "C1–Ni(s)": [1.91, 1.99, 2.06], "C2–Si(s)": [1.85], "C2–Ni(s)": [2.17, 2.21], "C3–Si(s)": [1.88], "C3–Ni(s)": [2.08, 2.33], "C4–Ni(s)": [1.97], "C5–Ni(s)": [2.12], "C6–Ni(s)": [1.86, 1.96]}, "own_bonds_Å": {"C1–C2": 1.36, "C3–C4": 1.33, "C4–C5": 1.37, "C5–C6": 1.3}, "bader_charge_e": -3.29, "bader_charges_e": {"C1": -0.97, "C2": -0.82, "C3": -0.78, "C4": -0.16, "C5": -0.23, "C6": -0.33}, "work_function_eV": {"clean": 4.95, "with_it": 5.2}, "d_band_centre_of_the_bonded_atoms_when_clean_eV": -1.59, "largest_move_of_a_slab_atom_Å": 0.64, "wavenumbers_cm-1": "402i 194 255 282 314 329 363 369 377 420 496 514 534 593 992 1366 1539 1674", "structure_Å": "C1 0.00 0.00 -0.01; C2 1.27 0.46 0.17; C3 1.19 2.45 0.70; C4 2.25 3.02 1.28; C5 3.58 2.85 1.53; C6 4.78 3.19 1.17; Ni(s) 0.58 0.60 -1.89; Si(s) -1.28 -1.39 -0.03; Ni(s) 1.02 -1.57 -0.67; Ni(s) -1.54 0.92 -0.67; Si(s) 2.92 0.07 -0.58; Ni(s) 2.33 2.31 -1.33; Si(s) -0.15 2.76 -0.58; Ni(s) 1.62 4.36 -0.02; Ni(s) 4.51 1.53 0.17; Ni(s) 5.95 3.55 -0.23"}}, "run_times": ["a search for a fragment's poses with the learned potential PET-MAD (78 atoms): 613 s on 16 vCPUs (AMD EPYC).", "a search for a step's saddles with the learned potential PET-MAD (78 atoms): 1,181 s on 16 vCPUs (Intel Xeon).", "rev-vdW-DF2 search for a saddle and its ends in our DFT code, with the learned potential PET-MAD choosing the steps, 2 runs (78 atoms): 352 to 930 s each on 16 vCPUs (Intel Xeon).", "rev-vdW-DF2 relaxation of a slab in our DFT code (72 atoms): 23 s on 16 vCPUs (AMD EPYC).", "rev-vdW-DF2 single point on a slab in our DFT code, with a search for lower electronic states, 3 runs (72 to 78 atoms): 21 to 267 s each on 16 vCPUs (AMD EPYC).", "r²SCAN+rVV10 single point on a slab in our DFT code, with a search for lower electronic states, 2 runs (72 to 78 atoms): 89 to 361 s each on 16 vCPUs (AMD EPYC).", "optB88-vdW single point on a slab in our DFT code, with a search for lower electronic states, 2 runs (72 to 78 atoms): 32 to 166 s each on 16 vCPUs (AMD EPYC, Intel Xeon).", "RPBE single point on a slab in our DFT code, with a search for lower electronic states, 2 runs (72 to 78 atoms): 26 to 32 s each on 16 vCPUs (AMD EPYC).", "searches for saddles and their ends with a learned potential, and not DFT (78 atoms): 20 s on one shared H100.", "rev-vdW-DF2 force constants of an adsorbate by finite differences in our DFT code (78 atoms): 1,179 s on 16 vCPUs (Intel Xeon)."]}